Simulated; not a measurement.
{"formula": "Y3ONS2", "space_group": "C2/m", "property": "point defect", "of": {"defect": "Y vacancy", "site": ["Y", "4i", 0.1967, 0, 0.672]}, "method": {"name": "HSE06 supercell at one k-point, with the atoms held where r²SCAN left them after a search in PBEsol, and corrected for its size", "program": "VASP 6.6.1, with our DFT code for the band gap and the permittivities, and pydefect 0.10.1 for the correction"}, "notes": ["At a charge of −1 or above, the vacancy's holes can bond the anions around it in many ways. So further starting structures brought those anions together, or moved one towards the empty site. The most promising new structures, if any, were also relaxed in r²SCAN, and count where it finds them clearly lower. A still lower one isn't ruled out.", "Only the nearest neighbours are listed, so longer bonds may be left out.", "The remaining notes are on the crystal's structure and ground state.", "The gap in r²SCAN is typically 20 to 30% too narrow, by our tests."], "caution": "Some of these results are doubtful; see the notes after them.", "structure": {"cell": {"a": 15.134, "b": 3.825, "c": 9.522, "beta": 99.54}, "sites": [["Y", "4i", 0.0524, 0, 0.2625], ["Y", "4i", 0.1967, 0, 0.672], ["Y", "4i", 0.3895, 0, 0.0555], ["O", "4i", 0.4599, 0, 0.8613], ["N", "4i", 0.0951, 0, 0.8055], ["S", "4i", 0.2152, 0, 0.1519], ["S", "4i", 0.3648, 0, 0.5302]], "relaxed_in": "r²SCAN", "starting_structure": "a calculated one, made by putting other elements into a structure from the Materials Project or the Crystallography Open Database and relaxing it with the learned potential PET-OMat"}, "values": {"host_band_gap_eV": 3.24, "stable_charges": null, "transition_levels": [{"charges": "+3/+2", "above_valence_band_eV": 0.52, "below_conduction_band_eV": 2.71}, {"charges": "+2/+1", "above_valence_band_eV": 0.75, "below_conduction_band_eV": 2.49}, {"charges": "+1/0", "above_valence_band_eV": 1.44, "below_conduction_band_eV": 1.8}, {"charges": "0/-2", "above_valence_band_eV": null, "below_conduction_band_eV": null}, {"charges": "-2/-3", "above_valence_band_eV": 1.86, "below_conduction_band_eV": 1.37}]}, "ground_state": {"method": "r²SCAN", "program": "our DFT code", "energy_above_hull_meV_per_atom": 7, "magnetic_order": "none"}, "notes_on_the_results": {"notes": ["Charges from +3 to −3 were calculated, in a supercell of 56 atoms whose images lie 9.5 Å apart. There, at one mean-value k-point, away from Γ, VASP relaxed 34 defect structures with PBEsol, and then, with r²SCAN, the best at each charge that the defect held. A relaxation stops, often at its first step in the second functional, once it is predicted to gain under 4 meV more in the first or 8 meV in the second, and that gain is counted. One that runs out of steps may have up to 50 meV left. The size correction (after Kumagai and Oba) uses a static permittivity of 12.4 to 14.9 by axis. Of three sites it is on the one that is lowest at a charge of −3, by 0.70 and 1.50 eV in PBEsol. Its other charges were started only there, and on another site its levels may differ.", "VASP then ran HSE06 on seven of the defect's structures and on the perfect cell, with the atoms held. Those are the states that were stable in r²SCAN or might become so, and the hybrid hasn't tested any other charge. The valence-band top is the perfect cell's highest level, moved by r²SCAN's step from its k-point to the true top, and the gap of 3.2 eV is HSE06's by our DFT code.", "The study in r²SCAN has these doubts. The closed shell at a charge of −1 came out unstable beside a stable open one, from whose structure it wasn't started. So a lower form or spin of it may have been missed, and its energy and levels aren't settled. That charge may be the lowest in mid-gap, so the energy there isn't settled. The hybrid ran only on its structures, so a level beside a charge of −1 isn't settled here either.", "As the Fermi level rises through the gap, the defect's charge seems to go from +3 to +2, then +1, then 0, then −2, then −3. (+3/+2) lies 0.52 eV above the valence-band top and 2.71 eV below the conduction-band bottom. (+2/+1) lies 0.75 eV above the valence-band top and 2.49 eV below the conduction-band bottom. (+1/0) lies 1.44 eV above the valence-band top and 1.80 eV below the conduction-band bottom. (0/−2) isn't settled, and came out 1.51 eV above the valence-band top and 1.73 eV below the conduction-band bottom. It takes more than one electron at once (negative U), and there the charge −1 lies 0.21 eV higher. (−2/−3) lies 1.86 eV above the valence-band top and 1.37 eV below the conduction-band bottom.", "Counting from the valence-band top, the study from r²SCAN's energies, in the same gap, has (+3/+2) at 0.48 eV; (+2/+1) at 0.76 eV; (+1/0) at 1.37 eV; (0/−2) at 1.38 eV; (−2/−3) at 1.85 eV. Not all of that study's levels are settled.", "At a charge of −3, its nearest N (at first 2.15 Å away) moves about 0.35 Å outwards. At a charge of −2, with one unpaired electron and 77% of the atoms' spin on one N, its nearest N (at first 2.15 Å away) moves about 0.2 Å outwards. At a charge of 0, with one unpaired electron and 72% of the atoms' spin on one S and one N, one S atom nearby moves 2.0 Å towards the site, and then has 1 N at 1.65 Å. At a charge of +1, one S atom nearby moves 2.3 Å, into the empty site, and then has 1 N at 1.63 Å and 1 S at 2.27 Å. At a charge of +2, with one unpaired electron and 77% of the atoms' spin on one S and one N, one S atom nearby moves 2.6 Å, into the empty site, and then has 1 N at 1.57 Å and 1 S at 2.21 Å.", "At a charge of +2, HSE06 leaves a force of 0.9 eV/Å, net of any in the perfect cell, on an atom, so that state might gain up to some tenths of an eV by relaxing.", "The charge +2 is stable by only 0.11 eV, which is within this method's error, so it may not be stable at all. HSE06 often makes so wide a gap too narrow, by a few tenths of an eV or, in the widest, by over 2 eV, so levels may lie further from one edge or both than is given, and one just inside the true gap may be missed."], "on_the_method": {"known_error": "This sort of defect wasn't checked systematically, but donors' levels deeper than 0.1 eV were 0.3 eV from measured ones on average, and anion vacancies' 0.5 eV."}}, "run_times": {"this_property": ["Our DFT code, r²SCAN single point (14 atoms, 36 k-points): 8 s on 4 vCPUs (AMD EPYC).", "Our DFT code, HSE06 single point with band energies (14 atoms, 36 k-points, bands at 3 k-points): 80 s on 16 vCPUs (AMD EPYC).", "Our DFT code, r²SCAN single point with band energies (14 atoms, 81 k-points, bands at 4 k-points): 13 s on 4 vCPUs (AMD EPYC).", "Our DFT code, r²SCAN DFPT Γ-point phonons, permittivity and Born charges with their ground state (14 atoms, 60 k-points, further k-points of its own for the field's response): 60 s on 16 vCPUs (AMD EPYC).", "pydefect, finite-size charge corrections, 45 runs: 2 to 3 s each on 4 vCPUs, summing to 1.8 min.", "Its runs, timed or not, include those on the perfect crystal, and the semilocal search for the defect's structures."]}}